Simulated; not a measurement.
{"series": "A free film of a compound in the phase monoclinic (P2₁/c) with (001) faces, 6 layers of cations thick, in a 2×1 cell, at its crystal's own lattice, bare, doped with 1 × (2 Y for the host's cation and 1 O vacancy) in the cell", "what_changes": "the compound", "about": "These values are gathered from the members' own records, and the series may have further members that aren't given here. A pair of members is compared in the methods that have both. The methods disagree on it if two put it in opposite orders, each by more than any stated margin, and it's otherwise too close to tell if one is within that margin. Signs are counted likewise. A percentage is null where the mean size is within the margin. Agreement between methods doesn't show that they're right.", "quantities": [{"quantity": "the segregation energy from the second to the top layer, in eV for each atom of the first-named dopant", "methods_and_checks": ["Single points, in VASP unless another code is named, on r²SCAN+rVV10 structures that the learned potential PET-MAD searched, at 0 K with static nuclei. One-shot HSE06 is HSE06's energy and levels on r²SCAN+rVV10's orbitals, without self-consistency. Each member is in the lowest form that was found to keep its phase and its dopants' depth, and their sites in those needn't be alike. r²SCAN+rVV10's segregation energies, against 4 estimated from annealed surfaces (Y in ZrO2 and Al2O3, Ca in MgO and Mg in Al2O3): 143% off on average (our mark is 50%), and 3 are too large in size; 4 of 4 have the right sign. This missed our marks. Their trends across dopants, and the solution energies, are unchecked. A search with twice the effort, from another seed, found a lower form, by over 0.05 eV a cell, in 3 of 35 of the dopants' depths that keep their phase. The largest gain was 1.05 eV a cell, or 70% of their mean solution energy."], "members": [{"member": "HfO2", "note": "Its record lists doubts. With the dopants in the second layer, the O vacancy has ended at or partly at the top face, so the values there include its own segregation.", "r²SCAN+rVV10": -0.173, "r²SCAN": -0.069, "PBEsol": -0.103, "LDA": -0.289, "one-shot HSE06": 0.046}, {"member": "ZrO2", "note": "Its record lists doubts.", "r²SCAN+rVV10": -0.029, "r²SCAN": 0.047, "PBEsol": 0.019, "LDA": -0.146, "one-shot HSE06": 0.135}, {"member": "Hf0.5Zr0.5O2", "note": "Its record lists doubts. With the dopants in the second layer, the O vacancy has ended at or partly at the top face, so the values there include its own segregation.", "r²SCAN+rVV10": -0.104, "r²SCAN": -0.016, "PBEsol": -0.046, "LDA": -0.213, "one-shot HSE06": 0.087}], "agreement": {"margin": 0.03, "all methods": {"on_each_member's_sign": {"agree": 0, "disagree": 3}, "on_each_pair's_order": {"agree": 3, "disagree": 0}}, "r²SCAN against r²SCAN+rVV10": {"on_each_member's_sign": {"agree": 1, "disagree": 0, "too_close_to_tell": 2}, "on_each_pair's_order": {"agree": 3, "disagree": 0}, "mean_difference": 0.0893, "mean_absolute_difference_as_percent_of_the_mean_size": 87.6, "mean_absolute_difference_in_changes_between_members_as_percent_of_their_mean_size": 19.4}, "PBEsol against r²SCAN+rVV10": {"on_each_member's_sign": {"agree": 2, "disagree": 0, "too_close_to_tell": 1}, "on_each_pair's_order": {"agree": 3, "disagree": 0}, "mean_difference": 0.0587, "mean_absolute_difference_as_percent_of_the_mean_size": 57.5, "mean_absolute_difference_in_changes_between_members_as_percent_of_their_mean_size": 15.3}, "LDA against r²SCAN+rVV10": {"on_each_member's_sign": {"agree": 2, "disagree": 0, "too_close_to_tell": 1}, "on_each_pair's_order": {"agree": 3, "disagree": 0}, "mean_difference": -0.114, "mean_absolute_difference_as_percent_of_the_mean_size": 111.8, "mean_absolute_difference_in_changes_between_members_as_percent_of_their_mean_size": 5.6}, "one-shot HSE06 against r²SCAN+rVV10": {"on_each_member's_sign": {"agree": 0, "disagree": 2, "too_close_to_tell": 1}, "on_each_pair's_order": {"agree": 3, "disagree": 0}, "mean_difference": 0.191, "mean_absolute_difference_as_percent_of_the_mean_size": 187.6, "mean_absolute_difference_in_changes_between_members_as_percent_of_their_mean_size": 38.2}}}, {"quantity": "the solution energy in the top layer, against the dopants' and the host's own compounds, in eV for each atom of the first-named dopant", "methods_and_checks": ["Single points, in VASP unless another code is named, on r²SCAN+rVV10 structures that the learned potential PET-MAD searched, at 0 K with static nuclei. One-shot HSE06 is HSE06's energy and levels on r²SCAN+rVV10's orbitals, without self-consistency. Each member is in the lowest form that was found to keep its phase and its dopants' depth, and their sites in those needn't be alike. r²SCAN+rVV10's segregation energies, against 4 estimated from annealed surfaces (Y in ZrO2 and Al2O3, Ca in MgO and Mg in Al2O3): 143% off on average (our mark is 50%), and 3 are too large in size; 4 of 4 have the right sign. This missed our marks. Their trends across dopants, and the solution energies, are unchecked. A search with twice the effort, from another seed, found a lower form, by over 0.05 eV a cell, in 3 of 35 of the dopants' depths that keep their phase. The largest gain was 1.05 eV a cell, or 70% of their mean solution energy."], "members": [{"member": "HfO2", "note": "Its record lists doubts. With the dopants in the second layer, the O vacancy has ended at or partly at the top face, so the values there include its own segregation.", "r²SCAN+rVV10": -0.3, "r²SCAN": -0.192, "PBEsol": -0.276, "LDA": -0.485, "one-shot HSE06": -0.127}, {"member": "ZrO2", "note": "Its record lists doubts.", "r²SCAN+rVV10": -0.083, "r²SCAN": -0.002, "PBEsol": -0.066, "LDA": -0.247, "one-shot HSE06": 0.046}, {"member": "Hf0.5Zr0.5O2", "note": "Its record lists doubts. With the dopants in the second layer, the O vacancy has ended at or partly at the top face, so the values there include its own segregation.", "r²SCAN+rVV10": -0.226, "r²SCAN": -0.125, "PBEsol": -0.238, "LDA": -0.443, "one-shot HSE06": -0.089}], "agreement": {"margin": 0.03, "all methods": {"on_each_member's_sign": {"agree": 2, "disagree": 1}, "on_each_pair's_order": {"agree": 3, "disagree": 0}}, "r²SCAN against r²SCAN+rVV10": {"on_each_member's_sign": {"agree": 2, "disagree": 0, "too_close_to_tell": 1}, "on_each_pair's_order": {"agree": 3, "disagree": 0}, "mean_difference": 0.0967, "mean_absolute_difference_as_percent_of_the_mean_size": 47.6, "mean_absolute_difference_in_changes_between_members_as_percent_of_their_mean_size": 12.4}, "PBEsol against r²SCAN+rVV10": {"on_each_member's_sign": {"agree": 3, "disagree": 0}, "on_each_pair's_order": {"agree": 3, "disagree": 0}, "mean_difference": 0.00967, "mean_absolute_difference_as_percent_of_the_mean_size": 8.7, "mean_absolute_difference_in_changes_between_members_as_percent_of_their_mean_size": 16.6}, "LDA against r²SCAN+rVV10": {"on_each_member's_sign": {"agree": 3, "disagree": 0}, "on_each_pair's_order": {"agree": 3, "disagree": 0}, "mean_difference": -0.189, "mean_absolute_difference_as_percent_of_the_mean_size": 92.9, "mean_absolute_difference_in_changes_between_members_as_percent_of_their_mean_size": 24.4}, "one-shot HSE06 against r²SCAN+rVV10": {"on_each_member's_sign": {"agree": 2, "disagree": 1}, "on_each_pair's_order": {"agree": 3, "disagree": 0}, "mean_difference": 0.146, "mean_absolute_difference_as_percent_of_the_mean_size": 72.1, "mean_absolute_difference_in_changes_between_members_as_percent_of_their_mean_size": 20.3}}}, {"quantity": "the segregation energy from the middle to the top layer, in eV for each atom of the first-named dopant", "methods_and_checks": ["Single points, in VASP unless another code is named, on r²SCAN+rVV10 structures that the learned potential PET-MAD searched, at 0 K with static nuclei. One-shot HSE06 is HSE06's energy and levels on r²SCAN+rVV10's orbitals, without self-consistency. Each member is in the lowest form that was found to keep its phase and its dopants' depth, and their sites in those needn't be alike. r²SCAN+rVV10's segregation energies, against 4 estimated from annealed surfaces (Y in ZrO2 and Al2O3, Ca in MgO and Mg in Al2O3): 143% off on average (our mark is 50%), and 3 are too large in size; 4 of 4 have the right sign. This missed our marks. Their trends across dopants, and the solution energies, are unchecked. A search with twice the effort, from another seed, found a lower form, by over 0.05 eV a cell, in 3 of 35 of the dopants' depths that keep their phase. The largest gain was 1.05 eV a cell, or 70% of their mean solution energy."], "members": [{"member": "ZrO2", "note": "Its record lists doubts.", "r²SCAN+rVV10": -0.553, "r²SCAN": -0.518, "PBEsol": -0.496, "LDA": -0.589, "one-shot HSE06": -0.488}, {"member": "Hf0.5Zr0.5O2", "note": "Its record lists doubts. With the dopants in the second layer, the O vacancy has ended at or partly at the top face, so the values there include its own segregation.", "r²SCAN+rVV10": -0.779, "r²SCAN": -0.717, "PBEsol": -0.769, "LDA": -0.914, "one-shot HSE06": -0.714}], "agreement": {"margin": 0.03, "all methods": {"on_each_member's_sign": {"agree": 2, "disagree": 0}, "on_each_pair's_order": {"agree": 1, "disagree": 0}}, "r²SCAN against r²SCAN+rVV10": {"on_each_member's_sign": {"agree": 2, "disagree": 0}, "on_each_pair's_order": {"agree": 1, "disagree": 0}, "mean_difference": 0.0485, "mean_absolute_difference_as_percent_of_the_mean_size": 7.3, "mean_absolute_difference_in_changes_between_members_as_percent_of_their_mean_size": 11.9}, "PBEsol against r²SCAN+rVV10": {"on_each_member's_sign": {"agree": 2, "disagree": 0}, "on_each_pair's_order": {"agree": 1, "disagree": 0}, "mean_difference": 0.0335, "mean_absolute_difference_as_percent_of_the_mean_size": 5.0, "mean_absolute_difference_in_changes_between_members_as_percent_of_their_mean_size": 20.8}, "LDA against r²SCAN+rVV10": {"on_each_member's_sign": {"agree": 2, "disagree": 0}, "on_each_pair's_order": {"agree": 1, "disagree": 0}, "mean_difference": -0.0855, "mean_absolute_difference_as_percent_of_the_mean_size": 12.8, "mean_absolute_difference_in_changes_between_members_as_percent_of_their_mean_size": 43.8}, "one-shot HSE06 against r²SCAN+rVV10": {"on_each_member's_sign": {"agree": 2, "disagree": 0}, "on_each_pair's_order": {"agree": 1, "disagree": 0}, "mean_difference": 0.065, "mean_absolute_difference_as_percent_of_the_mean_size": 9.8, "mean_absolute_difference_in_changes_between_members_as_percent_of_their_mean_size": 0.0}}}, {"quantity": "the segregation energy from the middle to the second layer, in eV for each atom of the first-named dopant", "methods_and_checks": ["Single points, in VASP unless another code is named, on r²SCAN+rVV10 structures that the learned potential PET-MAD searched, at 0 K with static nuclei. One-shot HSE06 is HSE06's energy and levels on r²SCAN+rVV10's orbitals, without self-consistency. Each member is in the lowest form that was found to keep its phase and its dopants' depth, and their sites in those needn't be alike. r²SCAN+rVV10's segregation energies, against 4 estimated from annealed surfaces (Y in ZrO2 and Al2O3, Ca in MgO and Mg in Al2O3): 143% off on average (our mark is 50%), and 3 are too large in size; 4 of 4 have the right sign. This missed our marks. Their trends across dopants, and the solution energies, are unchecked. A search with twice the effort, from another seed, found a lower form, by over 0.05 eV a cell, in 3 of 35 of the dopants' depths that keep their phase. The largest gain was 1.05 eV a cell, or 70% of their mean solution energy."], "members": [{"member": "ZrO2", "note": "Its record lists doubts.", "r²SCAN+rVV10": -0.524, "r²SCAN": -0.565, "PBEsol": -0.514, "LDA": -0.443, "one-shot HSE06": -0.622}, {"member": "Hf0.5Zr0.5O2", "note": "Its record lists doubts. With the dopants in the second layer, the O vacancy has ended at or partly at the top face, so the values there include its own segregation.", "r²SCAN+rVV10": -0.675, "r²SCAN": -0.701, "PBEsol": -0.723, "LDA": -0.701, "one-shot HSE06": -0.801}], "agreement": {"margin": 0.03, "all methods": {"on_each_member's_sign": {"agree": 2, "disagree": 0}, "on_each_pair's_order": {"agree": 1, "disagree": 0}}, "r²SCAN against r²SCAN+rVV10": {"on_each_member's_sign": {"agree": 2, "disagree": 0}, "on_each_pair's_order": {"agree": 1, "disagree": 0}, "mean_difference": -0.0335, "mean_absolute_difference_as_percent_of_the_mean_size": 5.6, "mean_absolute_difference_in_changes_between_members_as_percent_of_their_mean_size": 9.9}, "PBEsol against r²SCAN+rVV10": {"on_each_member's_sign": {"agree": 2, "disagree": 0}, "on_each_pair's_order": {"agree": 1, "disagree": 0}, "mean_difference": -0.019, "mean_absolute_difference_as_percent_of_the_mean_size": 4.8, "mean_absolute_difference_in_changes_between_members_as_percent_of_their_mean_size": 38.4}, "LDA against r²SCAN+rVV10": {"on_each_member's_sign": {"agree": 2, "disagree": 0}, "on_each_pair's_order": {"agree": 1, "disagree": 0}, "mean_difference": 0.0275, "mean_absolute_difference_as_percent_of_the_mean_size": 8.9, "mean_absolute_difference_in_changes_between_members_as_percent_of_their_mean_size": 70.9}, "one-shot HSE06 against r²SCAN+rVV10": {"on_each_member's_sign": {"agree": 2, "disagree": 0}, "on_each_pair's_order": {"agree": 1, "disagree": 0}, "mean_difference": -0.112, "mean_absolute_difference_as_percent_of_the_mean_size": 18.7, "mean_absolute_difference_in_changes_between_members_as_percent_of_their_mean_size": 18.5}}}, {"quantity": "the solution energy in the middle, against the dopants' and the host's own compounds, in eV for each atom of the first-named dopant", "methods_and_checks": ["Single points, in VASP unless another code is named, on r²SCAN+rVV10 structures that the learned potential PET-MAD searched, at 0 K with static nuclei. One-shot HSE06 is HSE06's energy and levels on r²SCAN+rVV10's orbitals, without self-consistency. Each member is in the lowest form that was found to keep its phase and its dopants' depth, and their sites in those needn't be alike. r²SCAN+rVV10's segregation energies, against 4 estimated from annealed surfaces (Y in ZrO2 and Al2O3, Ca in MgO and Mg in Al2O3): 143% off on average (our mark is 50%), and 3 are too large in size; 4 of 4 have the right sign. This missed our marks. Their trends across dopants, and the solution energies, are unchecked. A search with twice the effort, from another seed, found a lower form, by over 0.05 eV a cell, in 3 of 35 of the dopants' depths that keep their phase. The largest gain was 1.05 eV a cell, or 70% of their mean solution energy."], "members": [{"member": "ZrO2", "note": "Its record lists doubts.", "r²SCAN+rVV10": 0.47, "r²SCAN": 0.516, "PBEsol": 0.43, "LDA": 0.342, "one-shot HSE06": 0.534}, {"member": "Hf0.5Zr0.5O2", "note": "Its record lists doubts. With the dopants in the second layer, the O vacancy has ended at or partly at the top face, so the values there include its own segregation.", "r²SCAN+rVV10": 0.553, "r²SCAN": 0.592, "PBEsol": 0.531, "LDA": 0.471, "one-shot HSE06": 0.625}], "agreement": {"margin": 0.03, "all methods": {"on_each_member's_sign": {"agree": 2, "disagree": 0}, "on_each_pair's_order": {"agree": 1, "disagree": 0}}, "r²SCAN against r²SCAN+rVV10": {"on_each_member's_sign": {"agree": 2, "disagree": 0}, "on_each_pair's_order": {"agree": 1, "disagree": 0}, "mean_difference": 0.0425, "mean_absolute_difference_as_percent_of_the_mean_size": 8.3, "mean_absolute_difference_in_changes_between_members_as_percent_of_their_mean_size": 8.4}, "PBEsol against r²SCAN+rVV10": {"on_each_member's_sign": {"agree": 2, "disagree": 0}, "on_each_pair's_order": {"agree": 1, "disagree": 0}, "mean_difference": -0.031, "mean_absolute_difference_as_percent_of_the_mean_size": 6.1, "mean_absolute_difference_in_changes_between_members_as_percent_of_their_mean_size": 21.7}, "LDA against r²SCAN+rVV10": {"on_each_member's_sign": {"agree": 2, "disagree": 0}, "on_each_pair's_order": {"agree": 1, "disagree": 0}, "mean_difference": -0.105, "mean_absolute_difference_as_percent_of_the_mean_size": 20.5, "mean_absolute_difference_in_changes_between_members_as_percent_of_their_mean_size": 55.4}, "one-shot HSE06 against r²SCAN+rVV10": {"on_each_member's_sign": {"agree": 2, "disagree": 0}, "on_each_pair's_order": {"agree": 1, "disagree": 0}, "mean_difference": 0.068, "mean_absolute_difference_as_percent_of_the_mean_size": 13.3, "mean_absolute_difference_in_changes_between_members_as_percent_of_their_mean_size": 9.6}}}]}